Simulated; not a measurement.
{"formula": "C18H17N3OS", "space_group": "P-1", "property": "Bader charges", "method": {"name": "r²SCAN+rVV10, with Bader's analysis of the density", "program": "our DFT code", "known_error": "In our tests on over 100 crystals, our DFT code's and VASP's mean charges of an element differed by 0.01 e in the median, and by about 0.3 e at most, in perchlorates, where our DFT code's match a calculation with all the electrons."}, "notes": ["Sites are numbered by element in the order of the structure's list, and are given only where an element's atoms differ by 0.05 e or more.", "A Bader charge is not an oxidation state: in a salt it's usually smaller, and in an alloy it also counts how the atoms share the space.", "Our own script averages the atoms' charges, and gives any maximum of the density on a bond between two like atoms of a non-metal or metalloid to those atoms.", "The remaining notes are on the crystal's structure and ground state.", "In a crystal of molecules, the gap in r²SCAN+rVV10 was typically 35 to 45% narrower than by G₀W₀ in our tests."], "structure": {"cell": {"a": 8.387, "b": 8.935, "c": 10.614, "alpha": 85.19, "beta": 71.49, "gamma": 79.34}, "sites": [["C", "2i", 0.0064, 0.2853, 0.0272], ["C", "2i", 0.0872, 0.2357, 0.1345], ["C", "2i", 0.0914, 0.0878, 0.1876], ["C", "2i", 0.1464, 0.8916, 0.3555], ["C", "2i", 0.1562, 0.0431, 0.2937], ["C", "2i", 0.1558, 0.3387, 0.186], ["C", "2i", 0.1667, 0.6597, 0.48], ["C", "2i", 0.226, 0.1476, 0.3424], ["C", "2i", 0.2269, 0.2941, 0.2878], ["C", "2i", 0.3134, 0.5321, 0.6283], ["C", "2i", 0.3041, 0.255, 0.6938], ["C", "2i", 0.3123, 0.9748, 0.7465], ["C", "2i", 0.3476, 0.3939, 0.7086], ["C", "2i", 0.3513, 0.1262, 0.7659], ["C", "2i", 0.4095, 0.7139, 0.0401], ["C", "2i", 0.4394, 0.4047, 0.796], ["C", "2i", 0.4413, 0.1401, 0.8531], ["C", "2i", 0.4875, 0.278, 0.869], ["H", "2i", 0.0012, 0.8116, 0.0255], ["H", "2i", 0.0406, 0.0056, 0.1484], ["H", "2i", 0.078, 0.3614, 0.9543], ["H", "2i", 0.1237, 0.6534, 0.9302], ["H", "2i", 0.1164, 0.458, 0.5763], ["H", "2i", 0.1527, 0.4548, 0.1462], ["H", "2i", 0.2182, 0.9872, 0.6939], ["H", "2i", 0.2762, 0.1155, 0.4251], ["H", "2i", 0.2349, 0.2439, 0.6255], ["H", "2i", 0.2814, 0.3741, 0.3263], ["H", "2i", 0.2916, 0.7969, 0.0676], ["H", "2i", 0.264, 0.915, 0.8413], ["H", "2i", 0.375, 0.6012, 0.0448], ["H", "2i", 0.4263, 0.9001, 0.689], ["H", "2i", 0.4745, 0.5135, 0.8041], ["H", "2i", 0.48, 0.7392, 0.9369], ["H", "2i", 0.4801, 0.0392, 0.9077], ["O", "2i", 0.3889, 0.64, 0.6193], ["N", "2i", 0.055, 0.7979, 0.3348], ["N", "2i", 0.0655, 0.6645, 0.4064], ["N", "2i", 0.1966, 0.5372, 0.5607], ["S", "2i", 0.2575, 0.8206, 0.4664]], "relaxed_in": "r²SCAN+rVV10", "starting_structure": "a measured one from the Crystallography Open Database"}, "values": {"mean_charges_e": {"C": 0.14, "H": 0.07, "O": -1.2, "N": -0.95, "S": 0.41}, "charges_of_unlike_sites_e": {"C1": -0.01, "C2": 0.0, "C3": -0.03, "C4": 0.43, "C5": 0.0, "C6": -0.04, "C7": 0.95, "C8": -0.04, "C9": -0.03, "C10": 1.46, "C11": -0.03, "C12": -0.02, "C13": -0.03, "C14": 0.0, "C15": -0.02, "C16": -0.04, "C17": -0.05, "C18": 0.0, "H1": 0.02, "H2": 0.05, "H3": 0.04, "H4": 0.02, "H5": 0.52, "H6": 0.05, "H7": 0.04, "H8": 0.04, "H9": 0.07, "H10": 0.07, "H11": 0.03, "H12": 0.01, "H13": 0.01, "H14": 0.05, "H15": 0.07, "H16": 0.03, "H17": 0.04, "N1": -0.75, "N2": -0.77, "N3": -1.34}, "mean_basin_volumes_Å3": {"C": 9.8, "H": 6.5, "O": 17.6, "N": 14.2, "S": 21.3}}, "ground_state": {"method": "r²SCAN+rVV10", "program": "our DFT code", "energy_above_hull_meV_per_atom": 183, "magnetic_order": "none"}, "notes_on_the_results": {"notes": ["The remaining notes are on the crystal's structure and ground state.", "Its volume ends 8% smaller than in the measured structure from which it began. The calculation leaves out thermal and zero-point expansion."]}, "run_times": {"this_property": ["Our DFT code, r²SCAN+rVV10 single point with Bader charges (80 atoms, 72 k-points): 81 s on 16 vCPUs (Intel Xeon)."]}}